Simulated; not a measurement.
{"formula": "Ag2CuAlO4", "space_group": "P2/m", "property": "magnetic ordering temperature, exchange couplings and magnons", "method": {"name": "r²SCAN linear response, with a classical Monte Carlo", "program": "The DFT code and UppASD 6.0.2"}, "notes": ["These values belong to the calculated collinear order, which may well not be the real one, and another order would have others.", "The spins are turned slightly, with all the electrons free to relax, and the energy is mapped on E = −Σ J e·e over pairs of unit vectors, so a positive J favours parallel spins.", "The response leaves out the U with which the crystal was relaxed.", "The model leaves out anisotropy, which can hold a collinear order against a small gain.", "The Curie–Weiss temperature is much rougher than an ordering temperature, and can have the wrong sign where couplings compete.", "A coupling's neighbours are the number of such pairs that an atom of its first site has, on average.", "With the same couplings, quantum spins S would have mean-field and Curie–Weiss temperatures (S + 1)/S times as large as these classical ones.", "An element's sites are numbered as they come in the structure.", "The remaining notes are on the crystal's structure and ground state.", "In our tests on ten oxides and oxychlorides of divalent Cu, the gap in r²SCAN with a U missed measured ones by 0.4 eV on average, and was from 1.0 too narrow to 0.4 too wide.", "r²SCAN+U can choose the wrong magnetic order, or give one to a crystal that really has none.", "Where Cu is beyond divalent, the gap and the moments can be false: r²SCAN with a U gave both to LaCuO₃, whose films are paramagnetic metals (Wang et al., arXiv:2504.07369, 2025)."], "caution": "Some of these results are doubtful; see the notes after them.", "values": {"neel_temperature_K": null, "mean_field_temperature_K": null, "curie_weiss_temperature_K": -52, "model_keeps_the_order": false, "magnon_bandwidth_meV": null, "mean_spins_with_what_they_induce_μB": {"Cu": 1.87}, "chief_couplings": [{"pair": "Cu–Cu", "distance_Å": 2.92, "neighbours": 2, "spins": "parallel", "J_meV": 18.2}, {"pair": "Cu–Cu", "distance_Å": 5.84, "neighbours": 4, "spins": "opposed", "J_meV": -8.3}, {"pair": "Cu–Cu", "distance_Å": 5.84, "neighbours": 2, "spins": "parallel", "J_meV": -4.8}, {"pair": "Cu–Cu", "distance_Å": 7.0, "neighbours": 6, "spins": "33% opposed", "J_meV": -1.0}]}, "structure": {"cell": {"a": 5.069, "b": 2.918, "c": 6.365, "beta": 105.39}, "sites": [["Ag", "1a", 0, 0, 0], ["Ag", "1e", 0.5, 0.5, 0], ["Cu", "1f", 0, 0.5, 0.5], ["Al", "1g", 0.5, 0, 0.5], ["O", "2m", 0.1268, 0, 0.3389], ["O", "2n", 0.3993, 0.5, 0.66]], "relaxed_in": "r²SCAN+U (U = 3 eV on Cu)", "starting_structure": "a calculated one, made by putting other elements into a structure from the Materials Project or the Crystallography Open Database and relaxing it with the learned potential PET-OMat"}, "ground_state": {"method": "r²SCAN+U", "program": "dft", "energy_above_hull_meV_per_atom": 9, "magnetic_order": "antiferromagnetic"}, "notes_on_the_results": {"notes": ["In this calculation it is an insulator. The moments on O1 (0.27 μB) and O2 (0.13 μB) count as induced, and not as spins. Induced moments are by Hirshfeld's partitioning.", "All of one atom's couplings add up to: Cu +57.9 meV. In such a sum each counts as positive where it favours this order. The model fades them out between 7 and 14 Å, and each sum is of the faded ones, though the chief couplings are given whole. In the model, parallel spins lie 36 meV per spin above this order, with the structure held.", "Cooled in UppASD, the model ends in another collinear order, 2.0 meV per spin below this order. That gain is 6.6% of the cooled state's energy. In that state the Cu–Cu pairs at 7.00 Å that are parallel in this order have a mean cosine of −1.00, and the Cu–Cu pairs at 7.00 Å that are opposed in this order have a mean cosine of +1.00.", "In a classical Monte Carlo (UppASD) the cooled state orders at 145 K, against 240 K in mean field. Since that state isn't the collinear order that was calculated, neither of its temperatures is given as a value.", "The response is on a k-mesh of 180 points, with a smearing of 0.05 eV.", "On Cu, r²SCAN's magnons are probably too high, as Sr₂CuO₂Cl₂'s are by nearly half."]}, "run_times": {"this_property": ["r²SCAN single point (16 atoms, 84 k-points, spin-polarised, light settings): 18 s on 4 vCPUs (AMD EPYC).", "r²SCAN single point with exchange couplings (16 atoms, 180 k-points, spin-polarised): 1.7 min on 16 vCPUs (Intel Xeon).", "UppASD, classical Heisenberg Monte Carlo temperature scan with the model's ground state (2 spins and 126 couplings per cell, supercells of some thousands of spins): 2.1 min on 2 vCPUs (AMD EPYC).", "Together these used 33 vCPU-minutes."]}}